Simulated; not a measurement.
{"formula": "BaSnO3", "space_group": "Pm-3m", "property": "point defect", "of": {"defect": "Sb on Sn's site"}, "method": {"name": "DD-RSH-CAM supercell at one k-point, with the atoms relaxed from where r²SCAN left them after a search in PBEsol, and corrected for its size, with r²SCAN's changes of energy in a larger supercell of 130 atoms", "program": "VASP 6.6.1, with our DFT code for the band gap and the permittivities, and pydefect 0.10.1 for the correction", "known_error": "Seventeen donors' levels were 0.19 eV from measured ones on average, but the six deeper than 0.1 eV were 0.4 off and the worst 1.7; those tests had no larger supercell and no relaxation in the hybrid."}, "notes": ["Charges from +1 to −1 were calculated, in a supercell of 60 atoms whose images lie 10.1 Å apart. There, at one mean-value k-point, away from Γ, VASP relaxed seven defect structures with PBEsol, and then, with r²SCAN, the best at each charge that the defect held. A relaxation stops, often at its first step in the second functional, once it is predicted to gain under 4 meV more in the first or 8 meV in the second, and that gain is counted. One that runs out of steps may have up to 50 meV left. The size correction (after Kumagai and Oba) uses a static permittivity of 18.3.", "Only the nearest neighbours are listed, so longer bonds may be left out.", "The remaining notes are on the crystal's structure and ground state.", "The gap of an oxide of Zn, Cd, In or tetravalent Sn in r²SCAN is often half the real one."], "caution": "Some of these results are doubtful; see the notes after them.", "values": {"host_band_gap_eV": 3.7, "stable_charges": [1, 0], "further_charges_may_be_stable": true, "transition_levels": [{"charges": "+1/0", "above_valence_band_eV": 3.7, "below_conduction_band_eV": 0.0, "kind": "shallow donor"}]}, "structure": {"cell": {"a": 4.131}, "sites": [["Ba", "1a", 0, 0, 0], ["Sn", "1b", 0.5, 0.5, 0.5], ["O", "3c", 0, 0.5, 0.5]], "relaxed_in": "r²SCAN", "starting_structure": "a measured one from the Crystallography Open Database"}, "ground_state": {"method": "r²SCAN", "program": "our DFT code", "energy_above_hull_meV_per_atom": 0, "magnetic_order": "none"}, "notes_on_the_results": {"notes": ["VASP then relaxed the perfect cell and three of the defect's structures in DD-RSH-CAM, on the same lattice. The perfect cell's atoms hardly moved. The valence-band top is the perfect cell's highest level, moved by r²SCAN's step from its k-point to the true top, and the gap of 3.7 eV is DD-RSH-CAM's by our DFT code. These values leave out spin–orbit coupling, which hardly changes the ground state's gap. DD-RSH-CAM's share of exact exchange falls from 100% at short range to 23% at long range, which is the inverse of the crystal's electronic permittivity, and is half way between at 0.3 Å.", "With r²SCAN, VASP also relaxed the states that are stable or nearly so in a larger supercell, of 130 atoms whose images lie 13.1 Å apart, and corrected them likewise. That changed their energies by −0.02 eV at +1. DD-RSH-CAM wasn't run in that cell, and its energies at those charges are given the same changes.", "As the Fermi level rises through the gap, the defect's charge goes from +1 to 0. (+1/0) is shallow: no deeper state of its electron was found, and a hydrogen-like model with a calculated band mass of 0.2 free-electron masses binds it by under 0.01 eV. No negative state was found to be stable in the gap.", "Counting from the valence-band top, the study from r²SCAN's energies, in HSE06's gap of 2.5 eV, has (+1/0) shallow, under 0.01 eV from the conduction-band bottom by a hydrogen-like model.", "At a charge of +1, it has 6 O at 1.98 Å, where Sn had 6 O at 2.07 Å.", "The defect's own relaxation in DD-RSH-CAM gained 0.04 eV at +1, 0.04 eV at 0 and 0.01 eV at −1.", "At a charge of −1 the extra electrons spread widely from each of the search's usual starting structures that settled in PBEsol, whose conduction band lies too low. So three distorted starting structures were relaxed again at a k-point where that band lies 1.35 eV higher. The lowest structure that kept those electrons localised wasn't the best at that charge back at the usual k-point. A DX centre isn't ruled out.", "A shallow level's depth isn't the hybrid's own, since the model takes its mass and permittivity from the study in r²SCAN. In our tests on nine oxides of Zn, Cd or main-group metals, DD-RSH-CAM's gap was always wider than the measured one, by 0.7 eV on average. So this gap may be too wide, and levels may lie nearer one edge or both than is given."]}, "run_times": {"this_property": ["Our DFT code, r²SCAN DFPT permittivity and Born charges with their ground state (5 atoms, 256 k-points, further k-points of its own for the field's response): 13 s on 4 vCPUs (AMD EPYC).", "Our DFT code, RPA@r²SCAN dielectric matrix at one q-point with its ground state (5 atoms, 2×2×2 k-mesh, 633 empty bands, 150 eV screening cutoff): 6 s on 4 vCPUs (AMD EPYC).", "Our DFT code, DD-RSH-CAM single point (5 atoms, 128 k-points): 9 s on 16 vCPUs (AMD EPYC).", "Our DFT code, r²SCAN single point (5 atoms, 128 k-points): 4 s on 4 vCPUs (AMD EPYC).", "Our DFT code, HSE06 single point (5 atoms, 128 k-points): 8 s on 16 vCPUs (AMD EPYC).", "Our DFT code, r²SCAN single point with band energies (5 atoms, 256 k-points, bands at 4 k-points): 4 s on 4 vCPUs (AMD EPYC).", "Our DFT code, r²SCAN DFPT Γ-point phonons, permittivity and Born charges with their ground state (5 atoms, 256 k-points, further k-points of its own for the field's response): 19 s on 4 vCPUs (AMD EPYC).", "pydefect, finite-size charge corrections, 11 runs: 2 to 3 s each on 4 vCPUs, summing to 28 s.", "Its runs, timed or not, include those on the perfect crystal, and the semilocal search for the defect's structures."]}}